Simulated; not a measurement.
{"formula": "Y5ScRu6", "space_group": "Immm", "property": "orbital make-up of the electronic states", "method": {"name": "r²SCAN, with Löwdin's projections of the states", "program": "our DFT code", "known_error": "In our tests on 61 crystals, our DFT code and VASP agreed within 0.05 eV on a centre and 1 point on a share nine times in ten, but another choice of orbitals often changes a share by 10 to 60% of itself, and typically moves a centre by 0.1 eV, or by 0.3 for an early metal's d and 0.7 for a metal's p."}, "notes": ["Our DFT code projects the states on free atoms' orbitals, made orthogonal by Löwdin's method, and our own script averages over energy, so counts and shares are approximate.", "A shell's centre is the mean energy of the middle 80% of its filled states, over all its element's atoms, and its marks are the means around their 10% and 90% points. Its count includes its share of the bonds, so a formally empty shell has one too.", "Energies are from the Fermi level, and states are counted down to −12 eV, or −17 for Y 4d and Sc 3d. A shell may have gaps between its marks, so its centre is a mean and needn't be a level. Weight in a distant band can pull a mark far out, and the centre too.", "Densities of states are of both spins, and are converged to about 5%, except beside narrow peaks and in dips. Those at the Fermi level are averaged over about 0.1 eV, so beside a steep edge they take in its tail.", "The rest of the states lies in shells that aren't named, such as most elements' outer s, or in no orbital, as between the atoms. Most metals' empty p shells aren't projected on, so their neighbours' counts and shares take in part of that weight.", "The d shells of Y and Sc are wide enough to take in part of the neighbours' states, so their weight in the filled states and at the Fermi level can be too high."], "structure": {"cell": {"a": 4.745, "b": 6.723, "c": 14.256}, "sites": [["Y", "2a", 0, 0, 0], ["Y", "4i", 0, 0, 0.3359], ["Y", "4j", 0.5, 0, 0.1669], ["Sc", "2d", 0.5, 0, 0.5], ["Ru", "4h", 0, 0.2427, 0.5], ["Ru", "8l", 0, 0.2539, 0.1633]], "relaxed_in": "r²SCAN", "starting_structure": "a calculated one from the Alexandria database"}, "values": {"filled_shells": {"Y 4d": {"electrons_per_atom": 2.1, "centre_eV": -1.83, "lower_mark_eV": -3.0, "upper_mark_eV": -0.5}, "Sc 3d": {"electrons_per_atom": 1.7, "centre_eV": -1.58, "lower_mark_eV": -2.8, "upper_mark_eV": -0.4}, "Ru 4d": {"electrons_per_atom": 7.5, "centre_eV": -1.43, "lower_mark_eV": -2.6, "upper_mark_eV": -0.4}}, "states_at_the_fermi_level_per_eV_per_atom": 0.64, "mean_states_per_eV_per_atom_in_ranges_from_the_fermi_level": {"−1.5 to 0 eV": 1.73, "−0.3 to 0 eV": 1.1, "0 to 0.3 eV": 0.52, "0 to 1.5 eV": 0.35}, "shares_at_the_fermi_level_percent": {"Ru 4d": 51, "Y 4d": 25, "Sc 3d": 5, "the rest": 20}, "states_at_the_fermi_level_per_eV_per_atom_of_its_element": {"Y 4d": 0.39, "Sc 3d": 0.36, "Ru 4d": 0.65}}, "ground_state": {"method": "r²SCAN", "program": "our DFT code", "energy_above_hull_meV_per_atom": 45, "magnetic_order": "none"}, "notes_on_the_results": {"notes": ["Within 1.5 eV of the Fermi level the density of states, per eV and atom and averaged over about 0.1 eV, is highest (2.37) at the lower end of that range. Within 1.5 eV of the Fermi level it is lowest (0.18) at +1.10 eV."]}, "run_times": {"this_property": ["Our DFT code, r²SCAN single point with density of states (12 atoms, 8×8×8 k-mesh, 15×15×15 k-mesh for the density of states): 1.9 min on 16 vCPUs (Intel Xeon)."]}}